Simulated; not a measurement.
{"formula": "Ca6TiO8", "space_group": "Fm-3m", "property": "band gap under pressure", "method": {"name": "r²SCAN, from cells of slightly less and more volume with the shape and atoms relaxed, at 0 K", "program": "dft", "known_error": "In our tests of r²SCAN on nine mostly stiff crystals without moments, the gap's dE/d ln V was on average 1.0 eV from the measured one and its dE/dP 7 meV per GPa, though a soft crystal's error per GPa can be many times that."}, "notes": ["The remaining notes are on the crystal's structure and ground state.", "In a wide-gap oxide of Ti, V, Nb, Ta, Mo or W, the gap in r²SCAN is typically 0 to 15% below the measured edge of absorption, by our tests."], "caution": "Some of these results are doubtful; see the notes after them.", "structure": {"cell": {"a": 9.416}, "sites": [["Ca", "24d", 0, 0.25, 0.25], ["Ti", "4a", 0, 0, 0], ["O", "8c", 0.25, 0.25, 0.25], ["O", "24e", 0.2131, 0, 0]], "relaxed_in": "r²SCAN", "starting_structure": "a calculated one from the Alexandria database"}, "values": {"gap_slope_with_pressure_meV_per_GPa": 7.4, "gap_slope_with_log_volume_eV": -0.86, "least_direct_gap_slope_with_log_volume_eV": -0.86, "hydrostatic_bulk_modulus_GPa": 115}, "ground_state": {"method": "r²SCAN", "program": "dft", "energy_above_hull_meV_per_atom": 15, "band_gap_eV": 3.98, "magnetic_order": "none"}, "notes_on_the_results": {"notes": ["With 2% less and more volume (steps of 0.02 in ln V), and the shape and atoms relaxed, the pressure changes by +2.40 and −2.21 GPa, which is a bulk modulus of 115 GPa.", "The r²SCAN gap changes by +16 meV when squeezed and by −18 meV when stretched, so dE/d ln V is −0.86 eV and dE/dP is 7.4 meV per GPa.", "The gap stays direct, so the least direct gap has nearly the same slope.", "A slope of under 1 eV in the volume is within the method's error, so even its sign is unsure."]}, "run_times": {"this_property": ["r²SCAN relaxation in a fixed cell, 3 runs (15 atoms, 6×6×6 k-mesh): from 5 s (1 step) to 10 s (3 steps) on 16 vCPUs (AMD EPYC), summing to 24 s.", "r²SCAN single point with band energies, 3 runs (15 atoms, 4×4×4 k-mesh, bands at 22 k-points): 9 to 12 s each on 4 vCPUs (AMD EPYC), summing to 31 s.", "Together these used 8.5 vCPU-minutes."]}}